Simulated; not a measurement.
{"property": "binding of a point defect to a dislocation", "host": "AlSb", "host_structure": "zinc-blende", "dislocation": "90° Shockley partial", "burgers_vector": "1/6⟨112⟩, 2.52 Å long", "line": "⟨110⟩", "glide_plane": "{111}", "core": "Al core", "form": "glide set, with the double-period reconstruction", "defect": "N in place of Sb", "series": ["Substitutes for Sb, and its vacancy, at the 90° Shockley partial (Al core; double period) in AlSb, by defect", "N in place of Sb at the dislocations of AlSb, by dislocation"], "definition": "The defect's energy in the perfect crystal less that at its best place found at the core, each over the same cell without it, so that a positive value means attraction. The defect is defined by the atoms added and removed, and may take any shape. The main value has the Fermi level at the middle of each method's own gap, and on each side the charge that HSE06 makes stable there, among those found. The cores' own bands keep their filling.", "cell": "A periodic cell of 576 atoms, 17.5 Å long along the line, has two straight dislocations of opposite sign, joined by a ribbon of intrinsic stacking fault. Each lies 21 Å from the nearest other, and the cell was strained to cancel its mean stress, except along the line. The two cores are chemically unlike, and can carry opposite charges, which shifts each one's electrostatic potential. One dislocation takes the defect.", "method": "Plane-wave PAW DFT in our DFT code, at 0 K, with no vibrations or spin–orbit coupling. Every run has a cutoff of 330 eV (the middle of its fade, and below the program's default for many elements), with our DFT code's larger frozen core for Sb, and Gaussian smearing of 0.01 eV. r²SCAN relaxed the structures, at its own lattice. The values in HSE06 and a dielectric-dependent r²SCAN hybrid (9.7% exact exchange, which is 1/ε∞ in r²SCAN) are single points on those. Each supercell's energy follows our DFT code's search for lower electronic states, magnetic ones included. The reference is a perfect supercell of 576 atoms with the same length along the line. Forces are under 0.02 eV/Å, at the k-point (¼, ¼, ¼). Charged cells have Kumagai and Oba's correction, with r²SCAN's static permittivity (a mean of 11.6), and the two cells are aligned by the potential at the atoms farthest from the cores. A charge counts only where our own test finds its carriers bound to the defect, and not spread through the cell or along a core. A carrier that only a hybrid's own relaxation would trap is missed.", "search": "At the core the learned potential PET-MAD made 64 relaxations, from unlike sites and from random leaps. At each charge of the main search another learned potential relaxed 44 starts. DFT relaxed 28 structures: the lowest of those and some sites picked for their strain or bonding, and at other charges its own lowest and some with a bond opened. The perfect crystal was searched likewise, with 13 in DFT.", "known_errors": "This kind of calculation missed its small check against measurements. In Si, r²SCAN binds neutral O 44% and neutral B 90% more strongly than measured, and neutral Au 53% more weakly, though measurements average over sites. A weaker check of sites, mostly against images of nitride alloys, passed with 9 of 10: in eight cases in GaN, AlN and diamond (four from one experiment) r²SCAN puts the solute on the observed side of the core, as its size alone would, and in GaN it picks the dislocation that gathers more Al, but not the one that gathers more Mg. Binding energies in other hosts, and the charge levels, are unchecked. In 15 repeats, a cell with 1.8 times the atoms changed r²SCAN's binding by 0.025 eV (3%) on average, and by up to 0.08 eV (20%) for a charged dopant in GaAs. In 5, a longer line changed it by 0.016 eV (1%) on average. In 29 random cases, two searches from different seeds, one twice as wide and neither with exchanges of atoms, gave main values within 0.05 eV in 25. For a vacancy and an interstitial in SiC they differed by 0.6 and 0.7 eV (19 and 66%). In 6 cases the energy at some charge differed by over 0.1 eV, so the other charges and the levels are less sure. On 67 bindings in 14 semiconductors, r²SCAN in VASP differed by 0.024 eV (2%) on average, and at most by 0.18 eV (43%), for Cu in InP. That leaves out five in which VASP ended in another spin state, and those in which it gave no value. In 58 tests of r²SCAN, PBEsol and RPBE on small cells, these settings gave forces within 0.5% of those at 600 eV with the default cores.", "charge": {"at_the_core": 0, "in_the_perfect_crystal": 0}, "binding_energy_eV": {"r²SCAN": 0.9, "HSE06": 0.94, "dielectric-dependent r²SCAN hybrid": 0.94}, "by_charge": {"+3": {"r²SCAN at the core": "4 Al at 1.95–2.03 Å, 1.0 μB, but not stable while the clean core is neutral, so the core itself may hold these carriers", "r²SCAN in the perfect crystal": "not calculated"}, "+2": {"r²SCAN at the core": "4 Al at 1.96–2.02 Å, 0.0 μB", "r²SCAN in the perfect crystal": "leaves holes in a band"}, "+1": {"r²SCAN at the core": "4 Al at 1.98–2.05 Å, 1.0 μB", "r²SCAN in the perfect crystal": "not calculated"}, "0": {"r²SCAN at the core": "4 Al at 1.98–2.05 Å, 0.0 μB", "r²SCAN in the perfect crystal": "4 Al at 2.04–2.05 Å, 0.0 μB", "binding_eV": {"r²SCAN": 0.9, "HSE06": 0.94}}, "−1": {"r²SCAN at the core": "not calculated", "r²SCAN in the perfect crystal": "4 Al at 2.02 Å, 1.0 μB"}, "−2": {"r²SCAN at the core": "changes the other dislocation's bonds, probably by passing carriers to it", "r²SCAN in the perfect crystal": "3 Al at 1.83–1.85 Å, 0.0 μB"}}, "charge_levels": {"about": "Transitions between the charges that count, in eV above the perfect crystal's valence edge, so with no shallow, hydrogen-like ones. HSE06 has only the charges that r²SCAN makes stable, or nearly so, in or near its gap, at the core or in the crystal. The core's are given only within the window in which the clean core stays neutral, as judged by the clean array's bands and by opening a bond to trap two carriers.", "r²SCAN": {"crystal's_gap": 1.52, "in_the_perfect_crystal": {"0/−2": 1.18}, "window": [0.31, 0.85], "at_the_core": {"+2/0": 0.4}, "binding_eV_with_the_Fermi_level_at_the_window's_ends": [0.9]}, "HSE06": {"crystal's_gap": 1.79, "in_the_perfect_crystal": {"0/−2": 1.38}, "window": [0.37, 1.15], "at_the_core": {"+2/0": 0.58}, "binding_eV_with_the_Fermi_level_at_the_window's_ends": [0.94]}}, "by_place": {"about": "r²SCAN's binding at each unlike place that it relaxed, with the charge 0 there and in the perfect crystal. It leaves out 1 where the defect didn't hold that charge or the other dislocation changed, which may be lower.", "columns": ["x from the core's middle (Å)", "y", "the clean site's volume (% over the crystal's)", "nearest atoms", "binding (eV)"], "rows": [[-3.7, 3.0, -2.5, "4 Al at 1.98–2.05 Å", 0.9], [3.6, 3.0, -3.3, "4 Al at 1.97–2.05 Å", 0.87], [-0.1, 3.0, -1.5, "4 Al at 1.99–2.09 Å", 0.58], [1.1, 0.0, 2.0, "3 Al at 1.79–1.82 Å", 0.27], [0.9, -0.7, 2.0, "4 Al at 1.99–2.13 Å", 0.15], [12.5, 10.0, 0.1, "4 Al at 2.04 Å", -0.01, "between the dislocations"], [-3.4, -4.5, 7.0, "3 Al at 1.87–1.88 Å", -0.41]]}, "structures_in_r²SCAN": {"about": "Of the main states. Atoms are given in Å from the guest, with z along the line, and at the core y normal to {111}. The crystal's nearest neighbours are 2.68 Å apart. A Löwdin charge depends on its basis, and suits only a comparison of the two places.", "clean_core": {"period_ang": 8.74, "in_8.74_ang_of_line": {"rings_of_3_4_5_or_7_atoms": {"5": 4, "7": 8}, "atoms_without_their_four_usual_neighbours": {"Al bonded to 1 Al and 3 Sb": 4}}, "shortest_and_longest_bonds_ang": {"Al–Sb": [2.62, 2.8], "Al–Al": [2.6, 2.6]}, "least_and_greatest_bond_angle_deg": [91, 136]}, "at_the_core": {"ang_from_the_core's_middle": 4.7, "side": "the extra half-plane's (compressed)", "clean_site's_Voronoi_volume_percent_over_the_crystal's": -2.5, "clean_site's_neighbours": {"Al": 4}, "nearest_atoms": "4 Al at 1.98–2.05 Å", "ang_off_its_site": 0.09, "host_atoms_that_moved_over_0.3_bonds": 0, "Lowdin_charge_e": -0.94, "moment_added_to_the_cell_muB": 0.0, "atoms": ["N 0.00 0.00 0.00", "Al -0.94 0.58 1.65", "Al -0.92 0.56 -1.67", "Al 1.91 0.58 -0.06", "Al 0.41 -2.00 0.20", "Al 2.78 -2.46 1.31", "Sb 2.32 3.29 -0.11", "Sb 3.52 0.00 2.01", "Sb -1.26 3.27 2.07", "Sb -0.59 -3.53 -1.94", "Sb -3.52 -0.18 2.06", "Sb -3.50 -0.18 -2.09", "Sb -1.25 3.25 -2.14", "Sb 3.47 -0.18 -2.22", "Sb -0.01 -0.18 4.14", "Sb -0.02 -0.18 -4.20", "Sb -0.87 -3.60 2.10", "Al -3.22 -2.85 -2.13"]}, "in_the_perfect_crystal": {"nearest_atoms": "4 Al at 2.04–2.05 Å", "ang_off_its_site": 0.0, "host_atoms_that_moved_over_0.3_bonds": 0, "Lowdin_charge_e": -0.92, "moment_added_to_the_cell_muB": 0.0, "relaxation_volume_from_the_cell's_pressure_ang3": -57.9, "atoms": ["N 0.00 0.00 0.00", "Al 0.00 -2.04 0.00", "Al 1.92 0.68 0.00", "Al -0.96 0.68 1.67", "Al -0.96 0.68 -1.67", "Sb 1.20 -3.40 2.08", "Sb 1.20 -3.40 -2.08", "Sb 3.61 0.01 -2.08", "Sb 3.61 0.01 2.08", "Sb -3.60 0.00 2.09", "Sb -1.20 3.40 2.09", "Sb 2.41 3.40 0.00", "Sb -2.40 -3.41 0.00", "Sb -3.60 0.00 -2.09", "Sb -1.20 3.40 -2.09", "Sb -0.01 0.01 4.19", "Sb -0.01 0.01 -4.19"]}}, "run_times": ["r²SCAN relaxation of the host alone in the dipole's cell, with a search for lower electronic states, in our DFT code (576 atoms): 659 s on 32 vCPUs (AMD EPYC).", "a search of a defect's sites and shapes, with the learned potential PET-MAD, 2 runs (576 atoms): 182 to 251 s each on 16 vCPUs (AMD EPYC, AMD EPYC 9755).", "r²SCAN relaxation of the defect in the dipole's cell, with a search for lower electronic states, in our DFT code, 28 runs (576 atoms): 38 to 292 s each on one H100.", "relaxations with a learned potential, and not DFT, 9 runs (576 atoms): 4 to 10 s each on one shared H100.", "r²SCAN relaxation of the host after the guest has left, in the dipole's cell, with a search for lower electronic states, in our DFT code, 6 runs (576 atoms): 39 to 98 s each on one H100.", "HSE06 single point of the defect in the dipole's cell, with a search for lower electronic states, in our DFT code, 3 runs (576 atoms): 65 to 70 s each on one H100.", "HSE06 single point of the host alone in the dipole's cell, with a search for lower electronic states, in our DFT code (576 atoms): 63 s on one H100.", "r²SCAN relaxation of carriers that the clean core traps, in the dipole's cell, with a search for lower electronic states, in our DFT code, 2 runs (576 atoms): 35 to 84 s each on one H100.", "HSE06 single point of carriers that the clean core traps, in the dipole's cell, with a search for lower electronic states, in our DFT code (576 atoms): 69 s on one H100.", "dielectric-dependent r²SCAN hybrid single point of the defect in the dipole's cell, with a search for lower electronic states, in our DFT code (576 atoms): 94 s on one H100.", "dielectric-dependent r²SCAN hybrid single point of the host alone in the dipole's cell, with a search for lower electronic states, in our DFT code (576 atoms): 90 s on one H100.", "r²SCAN relaxation of the host alone in the perfect supercell, with a search for lower electronic states, in our DFT code (576 atoms): 31 s on one H100.", "r²SCAN relaxation of the defect in the perfect supercell, with a search for lower electronic states, in our DFT code, 13 runs (576 atoms): 35 to 84 s each on one H100.", "HSE06 single point of the defect in the perfect supercell, with a search for lower electronic states, in our DFT code, 3 runs (576 atoms): 67 to 72 s each on one H100.", "HSE06 single point of the host alone in the perfect supercell, with a search for lower electronic states, in our DFT code (576 atoms): 67 s on one H100.", "dielectric-dependent r²SCAN hybrid single point of the defect in the perfect supercell, with a search for lower electronic states, in our DFT code (576 atoms): 96 s on one H100.", "dielectric-dependent r²SCAN hybrid single point of the host alone in the perfect supercell, with a search for lower electronic states, in our DFT code (576 atoms): 93 s on one H100."]}